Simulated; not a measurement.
{"formula": "Li2Mn(CO3)(SO4)", "space_group": "P2_1/m", "property": "band gap", "method": {"name": "HSE06, without phonons or spin–orbit coupling", "program": "dft"}, "notes": ["Whether the gap is direct is judged in the zone of the magnetic cell, which is twice as large as the crystal's primitive cell and folds its bands.", "Excitations within a partly filled d shell can absorb light far below this gap.", "The remaining notes are on the crystal's structure and ground state.", "r²SCAN+U can choose the wrong magnetic order, or give one to a crystal that really has none."], "structure": {"cell": {"a": 4.83, "b": 6.406, "c": 9.199, "beta": 97.63}, "sites": [["Li", "4f", 0.2135, 0.0158, 0.3351], ["Mn", "2e", 0.7465, 0.25, 0.1355], ["C", "2e", 0.7258, 0.25, 0.4256], ["S", "2e", 0.2317, 0.25, 0.8977], ["O", "2e", 0.1462, 0.25, 0.0454], ["O", "2e", 0.5146, 0.25, 0.3203], ["O", "2e", 0.5423, 0.25, 0.9159], ["O", "2e", 0.6851, 0.25, 0.5592], ["O", "2e", 0.9724, 0.25, 0.3868], ["O", "4f", 0.1247, 0.0643, 0.813]], "relaxed_in": "r²SCAN+U (U = 1.7 eV on Mn)", "starting_structure": "a calculated one from the Materials Project"}, "values": {"band_gap_eV": 5.8, "gap_type": "indirect", "least_direct_gap_eV": 5.84, "sizes_of_the_largest_moments_within_atomic_spheres_μB": {"Mn": 4.24}}, "ground_state": {"method": "r²SCAN+U", "program": "dft", "energy_above_hull_meV_per_atom": 79, "band_gap_eV": 4.64, "magnetic_order": "antiferromagnetic"}, "notes_on_the_results": {"on_the_method": {"known_error": "We have no test on such salts of divalent manganese, and in our tests on ten ionic halides without moments, to which it gave 4 to 6 eV, HSE06 was 1.1 to 2.6 eV narrower than the measured band gap."}}, "run_times": {"this_property": ["HSE06 single point with band energies (48 atoms, 12 k-points, bands at 4 k-points, spin-polarised): 28 s on 32 vCPUs (AMD EPYC)."]}}